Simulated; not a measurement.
{"formula": "Ti4Fe3Co", "space_group": "Pmmm", "property": "optical response and colour of a metal", "method": {"name": "r²SCAN", "program": "dft", "known_error": "In our tests on 21 metals, its reflectance near 633 nm missed the measured one by 4 percentage points in the median, but by 19 to 28 in copper, TiN and AuAl₂, and in an earlier test by 38 in VN."}, "notes": ["The spectrum is that of independent particles, without local fields or spin–orbit coupling. The free electrons' damping isn't calculated, but taken as 0.1 eV. The transitions between bands are smeared by 0.1 eV, and their lifetimes, which would smooth peaks and dips, are left out.", "A reflectance is a flat surface's at normal incidence, and the colour is that of its mirror reflection in daylight. They and ε are means over polarisations. The film is free-standing and has that mean ε, and the sunlight is AM1.5G. The sphere is far smaller than the wavelength, and a value for a range is a mean over photon energy. The dip is the lowest clear local minimum from 390 to 750 nm, and its place is only rough.", "These are the figures of the magnetic order that is given, and can change much with that order. The plasma energy and colour can be far off if the moments are false.", "The lowest plasmon is taken as the first energy at which ε₁ rises through zero with an ε₂ under 2, or under 5 if that zero is sharp. The strongest peak of energy loss can lie far higher. Over 8 eV ε₁ often grazes zero, so the plasmon can be many eV wide, and another zero could have counted. Its energy hasn't been tested against measurement.", "The remaining notes are on the crystal's structure and ground state.", "r²SCAN puts the magnetic metals Cr, Fe and Co too low in energy beside many of their compounds, so one that has been made can seem unstable, most of all where that element is among its competing phases.", "r²SCAN can give a metal moments that are too large, or that the real one lacks, and can choose the wrong order."], "values": {"unscreened_plasma_energy_of_free_electrons_eV": 4.21, "least_unscreened_plasma_energy_over_polarisations_eV": 3.97, "polarisation_of_plasmon_and_onset": "along b", "lowest_plasmon_eV": 15.91, "interband_onset_eV": null, "reflectance_percent": {"450 nm": 53, "550 nm": 52, "633 nm": 56, "650 nm": 56}, "permittivity_at_633_nm": {"ε1": 8.7, "ε2": 28}, "dip_in_reflectance": {"wavelength_nm": 510, "reflectance_percent": 51}, "interband_ε2": {"0.5 eV": 36, "0.75 eV": 22, "1 eV": 21, "1.25 eV": 21, "1.5 eV": 23, "2 eV": 27, "3 eV": 25, "5 eV": 11}, "colour_CIELAB": {"L*": 78, "a*": 2, "b*": 0, "C*": 2}, "sunlight_absorbed_by_an_opaque_piece_percent": 45, "daylight_through_a_10_nm_film_percent": 18, "width_of_hyperbolic_range_eV": 0.0, "absorption_of_a_small_sphere_in_water_um2_per_um3": {"400 to 700 nm": 8.7, "700 to 1350 nm": 4.3}, "mean_interband_ε2_from_800_to_2500_nm": 23}, "structure": {"cell": {"a": 2.959, "b": 4.207, "c": 8.403}, "sites": [["Ti", "1a", 0, 0, 0], ["Ti", "1c", 0, 0, 0.5], ["Ti", "2r", 0, 0.5, 0.2473], ["Fe", "1f", 0.5, 0.5, 0], ["Fe", "2s", 0.5, 0, 0.251], ["Co", "1h", 0.5, 0.5, 0.5]], "relaxed_in": "r²SCAN", "starting_structure": "a calculated one from the Alexandria database"}, "ground_state": {"method": "r²SCAN", "program": "dft", "energy_above_hull_meV_per_atom": 9, "magnetic_order": "ferrimagnetic"}, "notes_on_the_results": {"notes": ["The free electrons' plasma energy is 4.21 eV (4.0 along a, 4.5 along b and 4.2 along c). The plasmon is given for light polarised along b, where the crystal conducts best. That polarisation's ε₁ first rises through zero at 0.92 eV, but with an ε₂ of 22 that is too damped to count as a plasmon. The lowest zero that is sharp, or has little loss, is the plasmon at 15.91 eV.", "Up to 8 eV, the mean ε₂ of the transitions between bands has local peaks of 29 at 1.9 eV, 28 at 3.3 eV and 3.6 at 7.2 eV. For light polarised along b, the ε₂ of the transitions between bands is already over 1 at 0.3 eV, the lowest energy that is looked at, so no onset is given. A clear window, in which it stays under 1 just above the plasmon, is looked for only where the plasmon lies under 5 eV.", "The absorption of a small sphere of it in water has no strong, clear peak between 0.5 and 5 eV, but rises to 38 μm² per μm³ by 5 eV. The sphere's plasmon needs ε₁ near −3.5 and a small ε₂.", "From 0.80 eV to 0.93 eV, ε₁ is negative for one polarisation and positive for another. But to count as hyperbolic it has to be larger in size than ε₂ in both, and no such range is 0.05 eV wide. Within that stretch it comes nearest at 0.87 eV, where ε is 4.2 + 25i along a, −3.1 + 23i along b and −4.3 + 23i along c."]}, "run_times": {"this_property": ["r²SCAN single point with independent-particle optics (8 atoms, 840 k-points, 420-point k-mesh for the optics, 134 bands, k·p interpolation between the k-points, spin-polarised): 73 s on 16 vCPUs (Intel Xeon)."]}}